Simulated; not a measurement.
{"material": "Fd-3m Fe₃O₄(100) on Fm-3m VN(100)", "family": "joints between two conductors", "design": {"substrate": "VN", "film": "Fe3O4", "fit": 1}, "method": "Our DFT code. r²SCAN+rVV10 with PAW at 480 eV and a dipole correction, on two stoichiometric slabs that meet at one interface, in vacuum. Each slab is about 12 Å thick. The learned potential PET-MAD, with D3, thins the strained film, relaxes each slab's far face, and searches the placings of a few stored endings. It moves a magnetic metal, and some other magnets, only as a whole, and those thin as a usual metal does. For up to three pairs of endings, DFT then relaxes up to 6 Å on each side of the interface, with the rest of the film rigid, and the same atoms of each slab alone. The values are those of the pair with the highest work of separation less the cost of its two cuts, which is the potential's less what the bare slabs gain in DFT. The crystals were relaxed once beforehand in VASP's r²SCAN+rVV10, and PET-MAD ranked their faces.", "check_against_measurements": {"summary": "The works were compared with published values for 30 pairs. The 6 pairs of solid elements, whose values rest on estimated surface energies, were 0.27 J/m² off (root mean square), but the 24 of a metal on a carbide, nitride or boride, mostly measured as liquid drops and then raised by 28% (the median by which the solid metals' calculated surface energies exceed their liquids' measured surface tensions), were 1.3 J/m² too high on average, and their differences hardly beat predicting none (1.15 against 1.26 J/m²). The work functions of 41 faces, nearly all of elements, were 0.31 eV off, and 0.11 eV too low on average. Works between other compounds, and the distance, are unchecked. About a fifth of the library was added after this comparison: most of its magnets, ordered alloys and semimetals, every crystal of over 24 atoms, and those with Pr, Nd or a noble gas.", "properties": {"work of separation": {"bar": "missed, with an error in a change of 1.18 J/m², against a bar of 0.45 and 1.44 for predicting no change", "least_change_taken_as_resolved": "1.45 J/m²"}, "contact potential": {"bar": "missed, with an error in a change of 0.41 eV, against a bar of 0.30 and 0.82 for predicting no change", "least_change_taken_as_resolved": "0.45 eV"}}}, "no_result": "The electrons did not reach self-consistency.", "run_times": ["structure search with the learned potential PET-MAD and D3 (90 atoms): 138 s on 16 vCPUs (AMD EPYC).", "r²SCAN+rVV10 relaxation of a slab in our DFT code, with no result: 9,076 s on 16 vCPUs (AMD EPYC).", "r²SCAN+rVV10 relaxation of a slab in our DFT code, 4 runs (42 to 90 atoms): 218 to 3,378 s each on 16 vCPUs (AMD EPYC)."]}